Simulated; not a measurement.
{"formula": "K3Ce2InS6", "space_group": "C2/m", "property": "refractive index and optical absorption", "method": {"name": "r²SCAN+rVV10 by independent particles, moved to HSE06's gap, without excitons, local fields, phonons or spin–orbit coupling", "program": "dft", "known_error": "We have no test on magnets, and in our tests on 54 other crystals with direct gaps over 1.2 eV, it missed the refractive index measured below the gap by 3% on average."}, "notes": ["Spin–orbit coupling, which is left out, splits a partly filled f shell, and may change the gap and this spectrum markedly.", "The onsets share the error of HSE06's gap. We have no test on such magnets, and in our tests on 44 magnetic insulators of 3d metals HSE06 missed the measured gap by 0.7 eV on average.", "Coordinates of k are in the reciprocal axes of the conventional cell.", "The remaining notes are on the crystal's structure and ground state.", "r²SCAN leaves the 4f electron of trivalent Ce at the Fermi level, which can make an insulator a metal. A partly filled 4f shell has several states in r²SCAN, and a calculation can end in one that is up to 0.1 eV per atom above the lowest.", "Beside the open 4f shell of trivalent Ce, Eu or Yb, the gap in r²SCAN+rVV10 usually opens at the 4f levels, and was 4 to 8 times too narrow in our tests on five oxides.", "r²SCAN+rVV10 can choose the wrong magnetic order, or give one to a crystal that really has none."], "caution": "Some of these results are doubtful; see the notes after them.", "values": {"refractive_index_at_long_wavelengths": 2.05, "electronic_permittivity": 4.2, "refractive_index_at_589_nm": 2.11, "refractive_index_at_589_nm_by_polarisation": {"perpendicular to the ab plane": 2.03, "along a": 2.15, "along b": 2.15}, "birefringence_at_long_wavelengths": 0.103, "birefringence_at_589_nm": 0.125, "abbe_number": null, "onset_of_direct_absorption_at_1_per_μm_eV": 2.58, "onset_above_band_gap_eV": 0.03, "onset_of_direct_absorption_at_10_per_μm_eV": 4.92, "direct_absorption_at_589_nm_per_μm": 0, "efficiency_of_an_ideal_solar_cell_0.5_μm_thick_by_direct_absorption_percent": 5.2}, "structure": {"cell": {"a": 7.105, "b": 12.311, "c": 7.679, "beta": 108.03}, "sites": [["K", "2a", 0, 0, 0], ["K", "4g", 0, 0.3317, 0], ["Ce", "4h", 0, 0.1665, 0.5], ["In", "2d", 0, 0.5, 0.5], ["S", "4i", 0.2531, 0, 0.707], ["S", "8j", 0.2273, 0.3417, 0.7072]], "relaxed_in": "r²SCAN+rVV10", "starting_structure": "a calculated one from the Alexandria database"}, "ground_state": {"method": "r²SCAN+rVV10", "program": "dft", "energy_above_hull_meV_per_atom": 44, "magnetic_order": "antiferromagnetic", "kind_of_order_is_decided_in_this_method": false}, "notes_on_the_results": {"notes": ["Every transition is moved up by 2.15 eV, which makes the least direct gap 2.55 eV, as in HSE06. That is also its band gap.", "The transition across r²SCAN+rVV10's least direct gap, at a point near k = (0.34, 1, −0.37), is forbidden or nearly so: its Kane energy 2|p|²/m is under 0.01 eV. The first transition at that point whose mean Kane energy is 1 eV or more lies 2.48 eV higher.", "Some polarisation reaches 1 per μm at 2.56 eV, but from 2.88 to 3.24 eV none does, and only at 3.32 eV do they all. The first polarisation lies along b and the last perpendicular to the ab plane, 90° apart. In between, the strongest absorption falls back to 0.00 per μm, at 3.10 eV.", "Up to 10 eV, the mean ε₂, smoothed by 0.1 eV, has peaks of 3.6 at 5.1 eV, 2.6 at 5.7 eV, 5.9 at 6.9 eV and 7.7 at 8.9 eV.", "The mean index rises by 0.0828 from 656 to 486 nm, for an Abbe number of 13.4, which doesn't count, since the crystal absorbs at or near those wavelengths.", "Sunlight (AM1.5G) offers 5.6 mA/cm² above the band gap of 2.55 eV, of which a film 500 nm thick on a mirror, with no reflection at its front, absorbs 2.5. With only the radiative loss of a perfect absorber with that gap, a film's efficiency would be 5.2%. That is as uncertain as the absorption near the edge.", "The shift exceeds the gap that it corrects, so the strength of the absorption near the edge is uncertain. Where that absorption is strong, the index is uncertain too, even at long wavelengths. In a magnet one shift for all transitions is crude, and those within an ion's own shell, which colour many such crystals, are missing. r²SCAN+rVV10 misplaces the f levels of Ce, so the transitions from or to them are unreliable.", "A weaker band lies below the main absorption, and the onset at 1 per μm may be either's.", "The remaining notes are on the crystal's structure and ground state.", "The magnetic order is undecided, since the lowest states are too close to rank with confidence.", "The gap depends on the order: in r²SCAN+rVV10 and on the same k-points, another state, with a net moment of 2.0 μB per formula unit, has a gap that is 0.10 eV narrower."]}, "run_times": {"this_property": ["HSE06 single point with band energies (12 atoms, 3×3×3 k-mesh, bands at 6 k-points, spin-polarised): 7.9 min on 16 vCPUs (Intel Xeon).", "r²SCAN+rVV10 single point with independent-particle optics, 2 runs (12 atoms, 135 k-points, spin-polarised): 96 s (1 k-point for the optics, 40 empty bands) and 12 min (82 empty bands, k·p interpolation between the k-points) on 16 vCPUs (Intel Xeon).", "Together these used 5.6 vCPU-hours."]}}